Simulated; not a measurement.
{"formula": "RbCdAsO4", "space_group": "P2_1/m", "property": "electric field gradients and quadrupole couplings", "method": {"name": "r²SCAN", "program": "dft", "known_error": "In our tests on 74 crystals, 83 quadrupole couplings of various elements lay typically 10% from the measured ones, and within 25% four times in five, though small ones can be far off."}, "notes": ["The gradients are for atoms at rest. Vzz is the tensor's principal value of largest size. A coupling is the size of eQVzz/h, for the isotope's tabulated quadrupole moment Q (Stone, IAEA, INDC(NDS)-0833, 2021). A site's number counts its element's sites in the structure's order.", "The remaining notes are on the crystal's structure and ground state.", "The gap in r²SCAN is typically 20 to 30% too narrow, by our tests."], "caution": "The crystal's structure or ground state is in some doubt; see the notes after the results.", "values": {"sites": {"Rb": {"Vzz_1e21_V_per_m2": -4.96, "asymmetry": 0.28, "isotope": "87Rb", "quadrupole_coupling_size_MHz": 16.0, "highest_NQR_line_MHz": 8.12}, "Cd": {"Vzz_1e21_V_per_m2": -3.87, "asymmetry": 0.22}, "As": {"Vzz_1e21_V_per_m2": 3.86, "asymmetry": 0.17, "Vzz_axis": "along b", "isotope": "75As", "quadrupole_coupling_size_MHz": 29.0, "highest_NQR_line_MHz": 14.6}, "O1": {"Vzz_1e21_V_per_m2": 12.2, "asymmetry": 0.3, "isotope": "17O", "quadrupole_coupling_size_MHz": 7.56, "highest_NQR_line_MHz": 2.23}, "O2": {"Vzz_1e21_V_per_m2": 11.4, "asymmetry": 0.31, "isotope": "17O", "quadrupole_coupling_size_MHz": 7.04, "highest_NQR_line_MHz": 2.07}, "O3": {"Vzz_1e21_V_per_m2": 10.9, "asymmetry": 0.08, "isotope": "17O", "quadrupole_coupling_size_MHz": 6.73, "highest_NQR_line_MHz": 2.02}}}, "structure": {"cell": {"a": 5.687, "b": 5.871, "c": 7.439, "beta": 107.14}, "sites": [["Rb", "2e", 0.2072, 0.25, 0.4386], ["Cd", "2e", 0.2973, 0.25, 0.9616], ["As", "2e", 0.7531, 0.25, 0.8453], ["O", "2e", 0.926, 0.25, 0.6958], ["O", "2e", 0.9501, 0.25, 0.0639], ["O", "4f", 0.4483, 0.5262, 0.1859]], "relaxed_in": "r²SCAN", "starting_structure": "a calculated one from the Alexandria database"}, "ground_state": {"method": "r²SCAN", "program": "dft", "energy_above_hull_meV_per_atom": 26, "magnetic_order": "none"}, "notes_on_the_results": {"notes": ["By Löwdin's projections, As's p orbital along the axis of Vzz holds 0.70 electrons, and the two across it 0.70 each on average. These counts move charge from anions to cations, so they compare only between sites with like neighbours, and to about 0.03 electron. In our tests an imbalance of under 0.2 electron followed the gradient poorly.", "The remaining notes are on the crystal's structure and ground state.", "The crystal lies 26 meV per atom above another structure of this formula, one built by analogy with a form of RbNiAsO₄, in space group R-3."]}, "run_times": {"this_property": ["r²SCAN single point with electric field gradients (14 atoms, 160 k-points): 19 s on 4 vCPUs (Intel Xeon).", "r²SCAN single point (14 atoms, 160 k-points): 39 s on 4 vCPUs (Intel Xeon).", "Together these used 3.9 vCPU-minutes."]}}